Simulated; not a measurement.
{"formula": "Cu3NbSe2S2", "space_group": "Cmm2", "property": "point defect", "of": {"defect": "Ti on Nb's site"}, "method": {"name": "HSE06 supercell at one k-point, with the atoms held where r²SCAN left them after a search in PBEsol, and corrected for its size", "program": "VASP 6.6.1, with our DFT code for the band gap and the permittivities, and pydefect 0.10.1 for the correction"}, "notes": ["Charges from +1 to −1 were calculated, in a supercell of 48 atoms whose images lie 9.8 Å apart. There, at one mean-value k-point, away from Γ, VASP relaxed nine defect structures with PBEsol, and then, with r²SCAN, the best at each charge that the defect held. A relaxation stops, often at its first step in the second functional, once it is predicted to gain under 4 meV more in the first or 8 meV in the second, and that gain is counted. One that runs out of steps may have up to 50 meV left. The size correction (after Kumagai and Oba) uses a static permittivity of 6.8 to 6.9 by axis.", "Where Ti has a partly filled d or f shell, its levels are less sure, since its structures and spins come from semilocal functionals, and a hybrid too can misplace such a shell.", "Only the nearest neighbours are listed, so longer bonds may be left out.", "The remaining notes are on the crystal's structure and ground state.", "r²SCAN puts Cu's and Ag's filled d levels too high, so such a compound's gap is typically 0.6 to 1.1 eV too narrow, and can close."], "caution": "Some of these results are doubtful; see the notes after them.", "values": {"host_band_gap_eV": 2.32, "stable_charges": [0, -1], "transition_levels": [{"charges": "0/-1", "above_valence_band_eV": null, "below_conduction_band_eV": null}]}, "structure": {"cell": {"a": 7.763, "b": 8.004, "c": 5.568}, "sites": [["Cu", "2a", 0, 0, 0], ["Cu", "4c", 0.25, 0.25, 0.4815], ["Nb", "2a", 0, 0, 0.4952], ["Se", "4d", 0.2585, 0, 0.7445], ["S", "4e", 0, 0.2344, 0.2519]], "relaxed_in": "r²SCAN", "starting_structure": "a calculated one from the Materials Project"}, "ground_state": {"method": "r²SCAN", "program": "our DFT code", "energy_above_hull_meV_per_atom": 0, "magnetic_order": "none"}, "notes_on_the_results": {"notes": ["VASP then ran HSE06 on three of the defect's structures and on the perfect cell, with the atoms held. Those are the states that were stable in r²SCAN or might become so, with any other spin that lay lowest in PBEsol but that neither of the two could hold, and the hybrid hasn't tested any other charge. The valence-band top is the perfect cell's highest level, moved by r²SCAN's step from its k-point to the true top, and the gap of 2.3 eV is HSE06's by our DFT code.", "A carrier is widely spread in the hybrid. In so small a cell its exchange with itself and the size correction then make its level too deep, so that isn't settled. In our tests such acceptors came out 0.15 to 0.35 eV deeper than measured.", "As the Fermi level rises through the gap, the defect's charge goes from 0 to −1. (0/−1) isn't settled, and came out 0.42 eV above the valence-band top and 1.90 eV below the conduction-band bottom. No positive state was found to be stable in the gap (though the crossing (+1/0) lies only 0.07 eV inside the valence band).", "Counting from the valence-band top, the study from r²SCAN's energies, in the same gap, has (0/−1) at 0.23 eV.", "At a charge of −1, it has 2 S at 2.29 Å, 2 Se at 2.42 Å and 6 Cu at 2.74 to 2.80 Å, where Nb had 2 S at 2.31 Å, 2 Se at 2.44 Å and 6 Cu at 2.76 to 2.81 Å. At a charge of 0, with one unpaired electron, it has 2 S at 2.28 Å, 2 Se at 2.41 Å and 6 Cu at 2.74 to 2.81 Å, where Nb had 2 S at 2.31 Å, 2 Se at 2.44 Å and 6 Cu at 2.76 to 2.81 Å.", "At a charge of 0 a carrier has a wide orbital, which in so small a cell gains up to 0.13 eV too much by exchange with itself, so it may be bound that much less."], "on_the_method": {"known_error": "Only two deep acceptors' levels were checked, which were 0.06 and 0.13 eV deeper than measured."}}, "run_times": {"this_property": ["Our DFT code, r²SCAN single point (8 atoms, 48 k-points): 9 s on 4 vCPUs (AMD EPYC).", "Our DFT code, HSE06 single point with band energies (8 atoms, 54 k-points, bands at 7 k-points): 76 s on 16 vCPUs (AMD EPYC).", "Our DFT code, r²SCAN single point with band energies (8 atoms, 108 k-points, bands at 4 k-points): 10 s on 4 vCPUs (AMD EPYC).", "Our DFT code, r²SCAN DFPT Γ-point phonons, permittivity and Born charges with their ground state (8 atoms, 96 k-points, further k-points of its own for the field's response): 42 s on 16 vCPUs (AMD EPYC).", "pydefect, finite-size charge corrections, 13 runs: 2 to 3 s each on 4 vCPUs (AMD EPYC), summing to 28 s.", "Its runs, timed or not, include those on the perfect crystal, and the semilocal search for the defect's structures."]}}